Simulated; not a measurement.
{"material": "amorphous Al₅₀Y₂₄Zr₁₈Ba₈ oxide", "family": "amorphous high-κ oxides", "design": {"base": "Al", "second": "Zr", "second_percent": 18, "third": "Ba", "third_percent": 8, "fourth": "Y", "fourth_percent": 24, "nitrogen": 0}, "nominal_atomic_percent": {"Al": 19.61, "Ba": 3.14, "O": 60.78, "Y": 9.41, "Zr": 7.06}, "method": "The learned potential PET-MAD-S 1.6 cooled 6 melts of about 99 atoms (starting temperature 3600 to 4000 K) at 79 to 88 K/ps, with its pressure corrected to DFT's, to 45% of their starting temperature, and then to 300 K in a few ps. r²SCAN+rVV10 then relaxed each glass's atoms and volume at 0 K. Springs kept the hot anions from pairing. So fast a quench leaves more disorder than a real glass has, and the composition may really crystallise or unmix. VASP then calculated the cells in r²SCAN+rVV10 at one k-point, without spin. A cell counts as relaxed if no force is over 0.15 eV/Å. A learned potential proposes how the ions follow a strain or a field, and directions in which it slides are pinned. That can leave one cell's modulus a fifth too high. The moduli are Voigt's averages, an upper bound. Neighbours are counted within 1.32 times the cation's usual distance to its three nearest anions, and their means are over the cations. The mean bond length averages each kind of bond's median. The formation energy is from the elements' crystals and molecules, whose runs had their own cutoff and k-meshes, with no correction. The electrons' responses are plain r²SCAN's. The spectrum is of independent electrons on a finer mesh, with the empty bands raised by HSE06's shift. Tauc's line is fitted where α is 30,000 to 200,000 per cm, and no gap is given where it ends well below the cells' lowest transitions. The index is at 633 nm, from ε∞ in a finite field, with that spectrum's dispersion.", "check_against_measurements": {"summary": "Against measurements on dense films and bulk glasses of oxides and oxynitrides, this method's mean error, and its root-mean-square error in a change, were: density 1% low and 5% (45 cases); Young's modulus 18% low and 21% (29 cases); index 1% high and 3% (34 cases); dielectric constant κ 3% low and 37% (76 cases); Tauc gap 13% low and 23% (31 cases, and 1 with no value). Over amorphous materials of all sorts, they were 1% high and 2% for 50 bond lengths, and 1% high and 13% for 53 coordination numbers. No formation energy or thermal conductivity was compared.", "properties": {"density": {"bar": "met", "least_change_taken_as_resolved": "12%"}, "Young's modulus": {"bar": "missed, with an error in a change of 21% (23% among films), against a bar of 11% and 64% for predicting no change", "least_change_taken_as_resolved": "26%"}, "refractive index": {"bar": "missed, with an error in a change of 4.1% among films, against a bar of 3.5% and 19% for predicting no change", "least_change_taken_as_resolved": "7%"}, "dielectric constant κ": {"bar": "missed, with an error in a change of 37% (45% among films), against a bar of 15% and 90% for predicting no change", "least_change_taken_as_resolved": "57%"}, "Tauc gap": {"bar": "missed, with an error in a change of 23%, against a bar of 9% and 39% for predicting no change", "least_change_taken_as_resolved": "26%"}, "mean bond length": {"bar": "missed, with an error in a change of 2.7% among films, against a bar of 2% and 22% for predicting no change", "least_change_taken_as_resolved": "4%"}, "mean coordination number": {"bar": "missed, with an error in a change of 13% (15% among films), against a bar of 10% and 69% for predicting no change", "least_change_taken_as_resolved": "17%"}}}, "density_g_per_cm3": {"mean": 4.377, "standard_error": 0.04, "cells": 6}, "youngs_modulus_gpa": {"mean": 114.785, "standard_error": 3.681, "cells": 6}, "refractive_index": {"mean": 1.854, "standard_error": 0.007, "cells": 4}, "static_dielectric_constant": {"mean": 13.304, "standard_error": 0.624, "cells": 4}, "tauc_gap_ev": {"mean": 5.626, "standard_error": 0.034, "cells": 4}, "mean_coordination": {"mean": 5.536, "standard_error": 0.058, "cells": 6}, "mean_bond_length_angstrom": {"mean": 2.138, "standard_error": 0.01, "cells": 6}, "formation_energy_ev_per_atom": {"mean": -3.482, "standard_error": 0.004, "cells": 6}, "reuss_lower_bound_on_youngs_modulus_gpa": 104.119, "neighbours": {"Al": {"O": {"number": 4.353, "median_distance_angstrom": 1.784}}, "Ba": {"O": {"number": 8.684, "median_distance_angstrom": 2.868}}, "O": {"Al": {"number": 1.399, "median_distance_angstrom": 1.784}, "Ba": {"number": 0.457, "median_distance_angstrom": 2.868}, "Y": {"number": 1.006, "median_distance_angstrom": 2.314}, "Zr": {"number": 0.712, "median_distance_angstrom": 2.116}}, "Y": {"O": {"number": 6.482, "median_distance_angstrom": 2.314}}, "Zr": {"O": {"number": 6.119, "median_distance_angstrom": 2.116}}}, "spectrum": {"note": "Near and below the gap it includes the defect states that so fast a quench leaves.", "photon_energy_ev": [4.6, 5.1, 5.6, 6.1, 6.6, 7.1, 7.6, 8.1, 8.6], "epsilon_2": [0.0, 0.0, 0.016, 0.227, 0.826, 1.773, 2.548, 3.076, 3.455]}, "notes_on_the_results": {"remarks": ["HSE06's highest filled and lowest empty levels at Γ, which may be a defect's, lie 5.72, 5.14, 5.51, 5.35 eV apart in the cells. It puts the six levels on each side of the gap 1.15 eV further apart, on average, than r²SCAN does.", "Tauc's line is fitted to the cells' mean r²SCAN spectrum of independent electrons, raised by that much, where α is 30,000 to 200,000 cm⁻¹. α first reaches 10,000 cm⁻¹ at 5.90 eV and 100,000 cm⁻¹ at 6.55 eV.", "The cells' own indices are 1.866, 1.851, 1.864, 1.835, and those cells' mean density is 4.327 g/cm³."]}, "run_times": ["melt and quench on the learned potential PET-MAD-S 1.6 (with VASP's single points, to correct its pressure), 6 runs (97 to 102 atoms): 5,215 to 8,200 s each on 4 vCPUs (AMD EPYC).", "r²SCAN+rVV10 relaxation in VASP, 6 runs (97 to 102 atoms): 290 to 2,021 s each on 16 vCPUs (AMD EPYC, Intel Xeon).", "r²SCAN response to a field in VASP, 4 runs (97 to 102 atoms): 1,228 to 2,127 s each on 16 vCPUs (AMD EPYC, Intel Xeon).", "r²SCAN+rVV10 force constants in VASP, 4 runs (97 to 102 atoms): 372 to 768 s each on 16 vCPUs (AMD EPYC).", "r²SCAN+rVV10 elastic constants in VASP, 6 runs (97 to 102 atoms): 662 to 1,383 s each on 16 vCPUs (AMD EPYC, Intel Xeon).", "HSE06 levels in VASP, 4 runs (97 to 102 atoms): 291 to 417 s each on 16 vCPUs (AMD EPYC).", "r²SCAN optical spectrum in VASP, 4 runs (97 to 102 atoms): 522 to 1,052 s each on 16 vCPUs (AMD EPYC, Intel Xeon)."]}